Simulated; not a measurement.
{"formula": "Mg30MnTiO32", "space_group": "P4/mmm", "property": "band gap and magnetic moments under pressure", "method": {"name": "r²SCAN+U (U = 1.7 eV on Mn and 1.4 eV on Ti), from cells of slightly less and more volume with the shape and atoms relaxed, at 0 K", "program": "dft", "known_error": "In our tests of r²SCAN on nine mostly stiff crystals without moments, the gap's dE/d ln V was on average 1.0 eV from the measured one and its dE/dP 7 meV per GPa, though a soft crystal's error per GPa can be many times that, and those tests say nothing of a magnet's slopes."}, "notes": ["The remaining notes are on the crystal's structure and ground state.", "In our tests on oxides, the gap in r²SCAN with a U missed measured ones by 0.5 eV on average, and was about as often too wide as too narrow.", "r²SCAN+U can choose the wrong magnetic order, or give one to a crystal that really has none."], "caution": "The crystal's structure or ground state is in some doubt; see the notes after the results.", "values": {"gap_slope_with_pressure_meV_per_GPa": 40.1, "gap_slope_with_log_volume_eV": -6.67, "least_direct_gap_slope_with_log_volume_eV": null, "log_moment_slope_with_log_volume": 0.02, "hydrostatic_bulk_modulus_GPa": 166}, "structure": {"cell": {"a": 8.447, "c": 8.448}, "sites": [["Mg", "1a", 0, 0, 0], ["Mg", "1c", 0.5, 0.5, 0], ["Mg", "2e", 0, 0.5, 0.5], ["Mg", "2f", 0, 0.5, 0], ["Mg", "4j", 0.2499, 0.2499, 0], ["Mg", "4k", 0.2496, 0.2496, 0.5], ["Mg", "8s", 0.251, 0, 0.2488], ["Mg", "8t", 0.249, 0.5, 0.2488], ["Mn", "1b", 0, 0, 0.5], ["Ti", "1d", 0.5, 0.5, 0.5], ["O", "2g", 0, 0, 0.2432], ["O", "2h", 0.5, 0.5, 0.2424], ["O", "4i", 0, 0.5, 0.2483], ["O", "4l", 0.2506, 0, 0], ["O", "4m", 0.2558, 0, 0.5], ["O", "4n", 0.2492, 0.5, 0], ["O", "4o", 0.2439, 0.5, 0.5], ["O", "8r", 0.2499, 0.2499, 0.2503]], "relaxed_in": "r²SCAN+U (U = 1.7 eV on Mn and 1.4 eV on Ti)", "starting_structure": "a calculated one from the Materials Project"}, "ground_state": {"method": "r²SCAN+U", "program": "dft", "energy_above_hull_meV_per_atom": 31, "band_gap_eV": 1.54, "magnetic_order": "ferrimagnetic", "kind_of_order_is_decided_in_this_method": false}, "notes_on_the_results": {"notes": ["With 2% less and more volume (steps of 0.02 in ln V), and the shape and atoms relaxed, in the same magnetic order, the pressure changes by +3.46 and −3.19 GPa, which is a bulk modulus of 166 GPa. Each 1% of volume changes a by 0.34% and c by 0.32%.", "The r²SCAN+U gap changes by +136 meV when squeezed and by −131 meV when stretched, so dE/d ln V is −6.67 eV and dE/dP is 40.1 meV per GPa.", "The least direct gap is given no slope, since the cell folds the bands of a smaller one.", "The integral of the spin density's size, which is 0.11 μB per atom, changes by −0.03% when squeezed and by +0.03% when stretched, so d ln m/d ln V is 0.02. The net moment doesn't change.", "The remaining notes are on the crystal's structure and ground state.", "The lowest calculated mixture of competing phases rests on the fitted energy of Mn, with which that metal's compounds are usually off by 0.1 eV for each of its atoms, and seldom by over 0.3. Alloys and other metal-rich compounds of Mn are left out in r²SCAN+U, and one of them might lower the mixture.", "The magnetic order is undecided, since the lowest states are too close to rank with confidence."]}, "run_times": {"this_property": ["r²SCAN+U relaxation in a fixed cell, 9 runs (64 atoms, 96 k-points, spin-polarised): from 2.0 min (3 steps) to 20 min (9 steps) on 16 vCPUs, summing to 70 min.", "r²SCAN+U single point with band energies, 3 runs (64 atoms, 96 k-points, spin-polarised): from 1.7 min (bands at 15 k-points) to 5.3 min (bands at 27 k-points) on 16 vCPUs (Intel Xeon), summing to 9.3 min.", "Together these used 21 vCPU-hours."]}}